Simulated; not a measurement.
{"formula": "Hf3Ti", "space_group": "Pmm2", "property": "orbital make-up of the electronic states", "method": {"name": "r²SCAN, with Löwdin's projections of the states", "program": "our DFT code", "known_error": "In our tests on 61 crystals, our DFT code and VASP agreed within 0.05 eV on a centre and 1 point on a share nine times in ten, but another choice of orbitals often changes a share by 10 to 60% of itself, and typically moves a centre by 0.1 eV, or by 0.3 for an early metal's d and 0.7 for a metal's p."}, "notes": ["Our DFT code projects the states on free atoms' orbitals, made orthogonal by Löwdin's method, and our own script averages over energy, so counts and shares are approximate.", "A shell's centre is the mean energy of the middle 80% of its filled states, over all its element's atoms, and its marks are the means around their 10% and 90% points. Its count includes its share of the bonds, so a formally empty shell has one too.", "Energies are from the Fermi level, and states are counted down to −17 eV. A shell may have gaps between its marks, so its centre is a mean and needn't be a level. Weight in a distant band can pull a mark far out, and the centre too.", "Densities of states are of both spins, and are converged to about 5%, except beside narrow peaks and in dips. Those at the Fermi level are averaged over about 0.1 eV, so beside a steep edge they take in its tail.", "The rest of the states lies in shells that aren't named, such as most elements' outer s, or in no orbital, as between the atoms. Most metals' empty p shells aren't projected on, so their neighbours' counts and shares take in part of that weight.", "These states are calculated without spin–orbit coupling, which would split Hf 5d."], "values": {"filled_shells": {"Hf 5d": {"electrons_per_atom": 3.1, "centre_eV": -1.79, "lower_mark_eV": -3.4, "upper_mark_eV": -0.5}, "Ti 3d": {"electrons_per_atom": 2.8, "centre_eV": -1.34, "lower_mark_eV": -2.9, "upper_mark_eV": -0.4}}, "states_at_the_fermi_level_per_eV_per_atom": 0.69, "mean_states_per_eV_per_atom_in_ranges_from_the_fermi_level": {"−1.5 to 0 eV": 1.09, "−0.3 to 0 eV": 0.65, "0 to 0.3 eV": 1.04, "0 to 1.5 eV": 1.59}, "shares_at_the_fermi_level_percent": {"Hf 5d": 57, "Ti 3d": 32, "the rest": 11}, "states_at_the_fermi_level_per_eV_per_atom_of_its_element": {"Hf 5d": 0.52, "Ti 3d": 0.88}}, "structure": {"cell": {"a": 3.15, "b": 4.944, "c": 5.433}, "sites": [["Hf", "1a", 0, 0, 0], ["Hf", "1b", 0, 0.5, 0.3417], ["Hf", "1c", 0.5, 0, 0.5102], ["Ti", "1d", 0.5, 0.5, 0.8376]], "relaxed_in": "r²SCAN", "starting_structure": "a calculated one from the Alexandria database"}, "ground_state": {"method": "r²SCAN", "program": "our DFT code", "energy_above_hull_meV_per_atom": 43, "magnetic_order": "none"}, "notes_on_the_results": {"notes": ["Within 1.5 eV of the Fermi level the density of states, per eV and atom and averaged over about 0.1 eV, is highest (1.91) at +1.05 eV. Within 1.5 eV of the Fermi level it is lowest (0.61) at −0.40 eV.", "The remaining notes are on the crystal's structure and ground state.", "Another structure of this formula, one from OQMD in space group P6_3/mmc, lies 11 meV per atom below the crystal."]}, "run_times": {"this_property": ["Our DFT code, r²SCAN single point with density of states (4 atoms, 539 k-points, 3,276-point k-mesh for the density of states): 81 s on 4 vCPUs (Intel Xeon)."]}}